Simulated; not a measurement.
{"formula": "Y2TiPd9", "space_group": "P4/mmm", "property": "electric field gradients and quadrupole couplings", "method": {"name": "r²SCAN", "program": "our DFT code", "known_error": "In our tests on 74 crystals, 83 quadrupole couplings of various elements lay typically 10% from the measured ones, and within 25% four times in five, though small ones can be far off."}, "notes": ["The gradients are for atoms at rest. Vzz is the tensor's principal value of largest size. A coupling is the size of eQVzz/h, for the isotope's tabulated quadrupole moment Q (Stone, IAEA, INDC(NDS)-0833, 2021). A site's number counts its element's sites in the structure's order."], "caution": "Some of these results are doubtful; see the notes after them.", "values": {"sites": {"Y": {"Vzz_1e21_V_per_m2": 0.43, "asymmetry": 0.0}, "Ti": {"Vzz_1e21_V_per_m2": -0.67, "asymmetry": 0.0, "Vzz_axis": "along c", "isotope": "49Ti", "quadrupole_coupling_size_MHz": 3.98, "highest_NQR_line_MHz": 0.852}, "Pd1": {"Vzz_1e21_V_per_m2": -7.51, "asymmetry": 0.0, "isotope": "105Pd", "quadrupole_coupling_size_MHz": 120, "highest_NQR_line_MHz": 36.0}, "Pd2": {"Vzz_1e21_V_per_m2": -10.5, "asymmetry": 0.12, "isotope": "105Pd", "quadrupole_coupling_size_MHz": 168, "highest_NQR_line_MHz": 50.3}, "Pd3": {"Vzz_1e21_V_per_m2": -11.1, "asymmetry": 0.0, "isotope": "105Pd", "quadrupole_coupling_size_MHz": 177, "highest_NQR_line_MHz": 53.2}, "Pd4": {"Vzz_1e21_V_per_m2": -9.48, "asymmetry": 0.18, "isotope": "105Pd", "quadrupole_coupling_size_MHz": 151, "highest_NQR_line_MHz": 45.1}}}, "structure": {"cell": {"a": 4.032, "c": 12.066}, "sites": [["Y", "2g", 0, 0, 0.3291], ["Ti", "1a", 0, 0, 0], ["Pd", "1c", 0.5, 0.5, 0], ["Pd", "2e", 0, 0.5, 0.5], ["Pd", "2h", 0.5, 0.5, 0.3265], ["Pd", "4i", 0, 0.5, 0.1519]], "relaxed_in": "r²SCAN", "starting_structure": "a calculated one from the Alexandria database"}, "ground_state": {"method": "r²SCAN", "program": "our DFT code", "energy_above_hull_meV_per_atom": 3, "magnetic_order": "none"}, "notes_on_the_results": {"notes": ["The gradient at Pd1, Pd2, Pd3 and Pd4 is what is left of large parts that cancel. In our repeats of gradients over 0.3 × 10²¹ V/m² that passed our other checks, our DFT code's and VASP's sizes differed by over a quarter at 3 of 36 sites of Pd and 12 of 55 of Pt.", "At Y, Pd1, Pd2, Pd3 and Pd4, a coarser mesh of k-points may change the gradient by up to a quarter, or by 0.04 × 10²¹ V/m² where it is small."]}, "run_times": {"this_property": ["Our DFT code, r²SCAN single point with electric field gradients (12 atoms, 968 k-points): 13 s on 16 vCPUs (AMD EPYC).", "Our DFT code, r²SCAN single point with electric field gradients (12 atoms, 432 k-points): 26 s on 4 vCPUs (AMD EPYC).", "Together these used 5.2 vCPU-minutes."]}}